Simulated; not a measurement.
{"formula": "Ag2Mn(BO3)2", "space_group": "R-3", "property": "lattice thermal conductivity", "of": {"temperature_K": 300}, "method": {"name": "the phonons' Boltzmann equation with three-phonon, four-phonon and isotope scattering but none by spins, and wave-like tunnelling between branches, on forces from r²SCAN+U", "program": "The DFT code, phono3py 4.13 and FourPhonon 1.3, with our own scripts for the force constants", "known_error": "In our test of r²SCAN near 300 K on 44 crystals that are bonded in three dimensions, it lay typically 13% above single crystals' measured values and 50% above polycrystals', and one in ten was off by a factor of 2. None of those was a metal or a magnet, or held hydrogen."}, "notes": ["The crystal is taken as perfectly ordered, and any mixing of its elements on one kind of site, as in a solid solution, would usually lower the conductivity, and greatly if their masses differ widely.", "The conductivity is a mean over directions, for the perfect lattice as it is at 0 K, whether or not that survives to this temperature.", "The force constants were fitted to the forces in 64 randomly displaced supercells, with Born charges found by perturbation theory with PBEsol+U, on the crystal as relaxed in that, with a U of 3.9 eV on Mn.", "The forces are those of the antiferromagnetic state that was calculated, at 0 K. Heat that the spins carry is left out, and so is their scattering of phonons. That scattering would lower the lattice's part, above all where the spins are disordered. In our test at 300 K, MnF₂, MnO and MnTe, and NiO and Fe₂O₃ with a U, came out at 0.7 to 1.4 times their measured conductivities, but Cr₂O₃ at 3.4 times.", "The strongest bonds set the cubic forces' share, which says little of a loosely held atom.", "The carriers' medians are weighted by the heat that each mode carries, and that of the free path needn't be the product of the other two. These medians follow whichever modes still carry the heat, so more scattering can raise them.", "Branches are counted from the lowest at each wavevector.", "The phonons' mesh has 729 wavevectors, and a listed mode's share of the heat is that of all its equivalent wavevectors together. The modes nearest Γ also stand for the longer waves that the mesh misses, so their shares, and those of the lowest frequencies, depend on the mesh. The four-phonon rates are sampled at random, so the lifetime and share of a mode that is scattered mostly that way can be far off.", "Tunnelling between branches is in the conductivity, and is left out of the shares of the heat and of the medians.", "The heat capacity and the diffusivity too are the vibrations' alone.", "Wavevectors q are in the reciprocal axes of the conventional cell.", "The remaining notes are on the crystal's structure and ground state.", "In our tests on oxides, the gap in r²SCAN with a U missed measured ones by 0.5 eV on average, and was about as often too wide as too narrow.", "r²SCAN+U can choose the wrong magnetic order, or give one to a crystal that really has none."], "values": {"conductivity_W_per_m_K": 3.0, "conductivity_by_axis_W_per_m_K": {"a": 3.6, "b": 3.6, "c": 1.9}, "isotopically_pure_conductivity_W_per_m_K": 3.0, "conductivity_in_100_nm_grains_W_per_m_K": 2.5, "conductivity_by_axis_within_one_100_nm_grain_W_per_m_K": {"a": 3.1, "b": 3.1, "c": 1.3}, "frequency_below_which_heat_is_carried_in_100_nm_grains_cm-1": {"50%": 86, "90%": 366}, "percent_of_heat_by_the_lowest_three_branches_in_100_nm_grains": 48, "lattice_thermal_diffusivity_mm2_per_s": 1.1, "isochoric_heat_capacity_MJ_per_m3_K": 2.65, "heat_carriers": {"median_free_path_nm": 9.5, "median_speed_km_per_s": 2.8, "median_lifetime_ps": 4.4, "percent_of_heat_capacity_that_carries_half_the_heat": 1.6}, "frequency_below_which_heat_is_carried_cm-1": {"50%": 63, "90%": 320}, "percent_of_heat_by_frequency_cm-1": {"0 to 50": 30, "50 to 100": 31, "100 to 150": 5, "150 to 200": 11, "200 to 250": 7, "250 to 300": 4, "300 to 350": 3, "350 to 400": 2, "400 to 450": 5, "over 450": 2}, "percent_of_heat_by_branch": {"1": 18, "2": 16, "3": 23, "4": 3, "5": 2, "6": 2, "7 to 33": 38}, "modes_that_carry_the_most_heat": [{"branch": 3, "at": "q = (1/9, 0, 0)", "equivalent_wavevectors": 6, "frequency_cm-1": 55, "speed_km_per_s": 5.1, "lifetime_ps": 13, "percent_of_heat": 7.2}, {"branch": 3, "at": "q = (0, 0, 1/3)", "equivalent_wavevectors": 2, "frequency_cm-1": 33, "speed_km_per_s": 5.1, "lifetime_ps": 38, "percent_of_heat": 5.0}, {"branch": 2, "at": "q = (1/9, 0, 0)", "equivalent_wavevectors": 6, "frequency_cm-1": 34, "speed_km_per_s": 3.4, "lifetime_ps": 16, "percent_of_heat": 4.1}, {"branch": 1, "at": "q = (0, 1/9, 1/3)", "equivalent_wavevectors": 6, "frequency_cm-1": 27, "speed_km_per_s": 3.0, "lifetime_ps": 21, "percent_of_heat": 3.3}, {"branch": 3, "at": "q = (1/9, 0, 1/3)", "equivalent_wavevectors": 6, "frequency_cm-1": 57, "speed_km_per_s": 4.4, "lifetime_ps": 9.8, "percent_of_heat": 3.2}, {"branch": 2, "at": "q = (0, 1/9, 1/3)", "equivalent_wavevectors": 6, "frequency_cm-1": 31, "speed_km_per_s": 3.1, "lifetime_ps": 20, "percent_of_heat": 3.2}, {"branch": 3, "at": "q = (0, 1/9, 1/3)", "equivalent_wavevectors": 6, "frequency_cm-1": 63, "speed_km_per_s": 4.9, "lifetime_ps": 7.2, "percent_of_heat": 3.0}, {"branch": 1, "at": "q = (1/9, 0, 1/3)", "equivalent_wavevectors": 6, "frequency_cm-1": 32, "speed_km_per_s": 3.1, "lifetime_ps": 10, "percent_of_heat": 1.6}], "heat_capacity_weighted_anharmonic_linewidth_percent_of_frequency": 2.4, "cubic_forces_at_classical_thermal_displacements_percent_of_harmonic": 14, "four_phonon_percent_of_heat_carrying_phonons_scattering": 15, "tunnelling_percent_of_conductivity": 10}, "structure": {"cell": {"a": 4.819, "c": 17.269}, "sites": [["Ag", "6c", 0, 0, 0.1908], ["Mn", "3a", 0, 0, 0], ["B", "6c", 0, 0, 0.3938], ["O", "18f", 0.0221, 0.4165, 0.2689]], "relaxed_in": "r²SCAN+U (U = 1.7 eV on Mn)", "starting_structure": "a calculated one from the Open Quantum Materials Database"}, "ground_state": {"method": "r²SCAN+U", "program": "dft", "energy_above_hull_meV_per_atom": 45, "magnetic_order": "antiferromagnetic"}, "notes_on_the_results": {"notes": ["The conductivity would be 19% higher without four-phonon scattering, and 1% lower in the relaxation-time approximation.", "Our own correction for the longest sound waves, which phono3py's mesh samples poorly, gives 11% of the conductivity.", "The grains' walls are taken to scatter every phonon. The conductivity in grains includes 0.29 W/(m K) of tunnelling, which was calculated again with the walls' scattering added to the modes' widths. The values by axis within one grain include tunnelling.", "Tunnelling isn't calculated again for the mean values without four-phonon scattering and with one isotope of each element, but is held at 0.29 W/(m K).", "By the fitted force constants, the lowest optical mode at Γ is 90 cm⁻¹, moving the atoms mostly along c, with 99% of its kinetic energy on Ag; and the lowest mode of the waves that double the cell, at q = (0, 0, 3/2), is 43 cm⁻¹, moving the atoms mostly perpendicular to c, with 40% of its kinetic energy on O, 26% on Ag and 25% on Mn. A mode can be low because its atoms are heavy, so these shares needn't show which atom is held most loosely.", "A separate calculation of its harmonic spectrum, by frozen waves, found no imaginary mode at its own wavevectors.", "The remaining notes are on the crystal's structure and ground state.", "The crystal's relaxation began in space group P-1 with 11 atoms in the primitive cell, and ended within 0.03 Å of the higher symmetry of space group R-3."]}, "run_times": {"this_property": ["Drawing of randomly displaced supercells: 2 s on 4 vCPUs (AMD EPYC).", "r²SCAN+U single point, 68 runs (spin-polarised): from 17 s (66 atoms, 2×2×2 k-mesh) to 2.4 min (110 atoms, 20 k-points) on 16 vCPUs, summing to 51 min.", "PBEsol+U single point (22 atoms, 40 k-points, spin-polarised): 14 s on 4 vCPUs (AMD EPYC).", "PBEsol+U relaxation, 2 runs (22 atoms, spin-polarised): 13 s (40 k-points, 6 steps) and 23 s (192 k-points, 2 steps) on 16 vCPUs (AMD EPYC).", "PBEsol+U single point with band energies, 3 runs (22 atoms, 192 k-points, spin-polarised): from 21 s (bands at 15 k-points) to 35 s (bands at 164 k-points) on 16 vCPUs (AMD EPYC), summing to 87 s.", "PBEsol+U DFPT permittivity and Born charges with their ground state (22 atoms, 112 k-points, 480-point k-mesh for the field's response in a reduced basis, spin-polarised): 10 min on 32 vCPUs (AMD EPYC).", "phono3py and FourPhonon, phonon Boltzmann transport with three-phonon scattering and randomly sampled four-phonon processes, after a fit of force constants to given forces (11 atoms, 729 three-phonon q-points): 3.2 min on 16 vCPUs (AMD EPYC).", "Together these used 20 vCPU-hours."]}}